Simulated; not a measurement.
{"formula": "La2Au4Ga3Al", "space_group": "P-4m2", "property": "orbital make-up of the electronic states", "method": {"name": "r²SCAN, with Löwdin's projections of the states", "program": "our DFT code", "known_error": "In our tests on 61 crystals, our DFT code and VASP agreed within 0.05 eV on a centre and 1 point on a share nine times in ten, but another choice of orbitals often changes a share by 10 to 60% of itself, and typically moves a centre by 0.1 eV, or by 0.3 for an early metal's d and 0.7 for a metal's p."}, "notes": ["Our DFT code projects the states on free atoms' orbitals, made orthogonal by Löwdin's method, and our own script averages over energy, so counts and shares are approximate.", "A shell's centre is the mean energy of the middle 80% of its filled states, over all its element's atoms, and its marks are the means around their 10% and 90% points. Its count includes its share of the bonds, so a formally empty shell has one too.", "Energies are from the Fermi level, and states are counted down to −12 eV, or −17 for La 5d, Ga 4s, Ga 4p and Al 3p. A shell may have gaps between its marks, so its centre is a mean and needn't be a level. Weight in a distant band can pull a mark far out, and the centre too.", "Densities of states are of both spins, and are converged to about 5%, except beside narrow peaks and in dips. Those at the Fermi level are averaged over about 0.1 eV, so beside a steep edge they take in its tail.", "The rest of the states lies in shells that aren't named, such as most elements' outer s, or in no orbital, as between the atoms. Most metals' empty p shells aren't projected on, so their neighbours' counts and shares take in part of that weight.", "The d shell of La is wide enough to take in part of the neighbours' states, so its weight in the filled states and at the Fermi level can be too high.", "The f shell of La is empty in the free atom, so its count is mixed in from other states, and its weight in the filled states and at the Fermi level depends much on the projection.", "These states are calculated without spin–orbit coupling, which would split Au 5d."], "structure": {"cell": {"a": 4.445, "c": 10.531}, "sites": [["La", "2g", 0, 0.5, 0.2476], ["Au", "1a", 0, 0, 0], ["Au", "1b", 0.5, 0.5, 0], ["Au", "2g", 0, 0.5, 0.6274], ["Ga", "1c", 0.5, 0.5, 0.5], ["Ga", "2g", 0, 0.5, 0.8681], ["Al", "1d", 0, 0, 0.5]], "relaxed_in": "r²SCAN", "starting_structure": "a calculated one from the Alexandria database"}, "values": {"filled_shells": {"La 5d": {"electrons_per_atom": 2.1, "centre_eV": -2.39, "lower_mark_eV": -7.0, "upper_mark_eV": -0.2}, "La 4f": {"electrons_per_atom": 0.2, "centre_eV": -1.93, "lower_mark_eV": -5.6, "upper_mark_eV": -0.2}, "Au 5d": {"electrons_per_atom": 9.5, "centre_eV": -5.19, "lower_mark_eV": -6.3, "upper_mark_eV": -3.8}, "Ga 4s": {"electrons_per_atom": 1.3, "centre_eV": -6.59, "lower_mark_eV": -8.9, "upper_mark_eV": -1.7}, "Ga 4p": {"electrons_per_atom": 2.4, "centre_eV": -2.98, "lower_mark_eV": -6.5, "upper_mark_eV": -0.4}, "Al 3p": {"electrons_per_atom": 2.2, "centre_eV": -3.16, "lower_mark_eV": -7.5, "upper_mark_eV": -0.5}}, "states_at_the_fermi_level_per_eV_per_atom": 0.53, "mean_states_per_eV_per_atom_in_ranges_from_the_fermi_level": {"−1.5 to 0 eV": 0.52, "−0.3 to 0 eV": 0.51, "0 to 0.3 eV": 0.46, "0 to 1.5 eV": 0.37}, "shares_at_the_fermi_level_percent": {"La 5d": 37, "Ga 4p": 31, "Au 5d": 9, "Al 3p": 7, "La 4f": 4, "Ga 4s": 3, "the rest": 9}, "states_at_the_fermi_level_per_eV_per_atom_of_its_element": {"La 5d": 0.99, "La 4f": 0.11, "Au 5d": 0.12, "Ga 4s": 0.049, "Ga 4p": 0.55, "Al 3p": 0.39}}, "ground_state": {"method": "r²SCAN", "program": "our DFT code", "energy_above_hull_meV_per_atom": 3, "magnetic_order": "none"}, "notes_on_the_results": {"notes": ["Within 1.5 eV of the Fermi level the density of states, per eV and atom and averaged over about 0.1 eV, is highest (0.61) at −0.75 eV. Within 1.5 eV of the Fermi level it is lowest (0.32) at +1.10 eV."]}, "run_times": {"this_property": ["Our DFT code, r²SCAN single point with density of states (10 atoms, 256 k-points, 1,575-point k-mesh for the density of states): 40 s on 16 vCPUs (AMD EPYC)."]}}